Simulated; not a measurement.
{"formula": "KCdF3", "space_group": "Pm-3m", "property": "elastic stiffness", "method": {"name": "r²SCAN, from the stresses under strains of about 1% with the atoms relaxed, at 0 K", "program": "dft", "known_error": "In our tests of r²SCAN on semiconductors and insulators without moments, the bulk modulus was typically 6% from the measured one (167 crystals), and the shear modulus 4%, mostly too high (57)."}, "notes": ["The constants are the independent ones, in Voigt's notation.", "The first three moduli are a polycrystal's, as Hill's means of Reuss's and Voigt's bounds, and they give the sound speeds and the Debye temperature. The hydrostatic bulk modulus is a single crystal's, in the limit of zero pressure. The minimum conductivity is Cahill's estimate of what vibrations alone would carry in the same solid fully disordered, at high temperature, and isn't the crystal's.", "An elastically stable crystal can still have unstable vibrations.", "The remaining notes are on the crystal's structure and ground state.", "A real form can lie above another if it is made at high pressure or temperature. DFT can also misrank two forms, as r²SCAN puts rutile above anatase, and hcp Co above bcc.", "The gap of a halide in r²SCAN is typically 25 to 35% too narrow, by our tests."], "caution": "Some of these results are doubtful; see the notes after them.", "values": {"bulk_modulus_GPa": 65.8, "shear_modulus_GPa": 24.0, "young_modulus_GPa": 64.1, "poisson_ratio": 0.34, "elastically_stable": true, "elastic_constants_GPa": {"C11": 129, "C12": 34.2, "C44": 14.6}, "density_g_per_cm3": 4.1, "hydrostatic_bulk_modulus_GPa": 65.8, "bulk_modulus_bounds_GPa": [65.8, 65.8], "shear_modulus_bounds_GPa": [20.3, 27.7], "universal_anisotropy_index": 1.8, "bulk_over_shear_modulus": 2.74, "young_moduli_along_x_y_z_GPa": [115, 115, 115], "linear_compressibilities_along_x_y_z_per_TPa": [5.07, 5.07, 5.07], "longitudinal_sound_speed_km_per_s": 4.88, "transverse_sound_speed_km_per_s": 2.42, "mean_sound_speed_km_per_s": 2.71, "debye_temperature_K": 315, "minimum_lattice_thermal_conductivity_W_per_m_K": 0.82}, "structure": {"cell": {"a": 4.386}, "sites": [["K", "1a", 0, 0, 0], ["Cd", "1b", 0.5, 0.5, 0.5], ["F", "3c", 0, 0.5, 0.5]], "relaxed_in": "r²SCAN", "starting_structure": "a calculated one from the Materials Project"}, "ground_state": {"method": "r²SCAN", "program": "dft", "energy_above_hull_meV_per_atom": 27, "magnetic_order": "none"}, "notes_on_the_results": {"notes": ["The crystal is so anisotropic that its polycrystal's shear modulus, and what follows from that, is only a rough guide.", "The remaining notes are on the crystal's structure and ground state.", "The crystal lies 27 meV per atom above another structure of this formula, a measured one (COD 1530090) in space group Pnma."]}, "run_times": {"this_property": ["r²SCAN relaxation in a fixed cell for the elastic constants, 2 runs (5 atoms, 256 k-points, 1 step): 6 to 7 s each on 4 vCPUs (AMD EPYC)."]}}